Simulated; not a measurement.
{"formula": "V3Ru2Rh", "space_group": "P4/mmm", "property": "magnetic ground state among collinear orders", "method": {"name": "r²SCAN", "program": "dft", "known_error": "On metals of V to Ni other than oxides and halides in our tests, it told rightly whether a magnet has a net moment or is an antiferromagnet in 82 of 96, made strong magnets' net moments 14% too large on average, and gave moments to 13 of 22 that have no magnetic order. Its competing phases and elements may have used any of our builds. Put on one zero, their energies agreed within 0.13 meV per atom in nine of ten, but about one magnetic run in fifty ended in another state."}, "notes": ["The moments are spins alone, and a site's is that within a sphere whose radius is about 0.4 of its atom's shortest bond.", "A label such as V1 counts that element's sites, in the structure's order.", "The polarisation is averaged over about 0.1 eV.", "Moments that are too large can reverse the polarisation's sign, as they do in iron.", "In our tests r²SCAN made most magnetic metals' net moments too large, a few by over half. A weak moment can be several times too large, and even a large one may not be real."], "caution": "Some of these results are doubtful; see the notes after them.", "values": {"magnetic_order": "ferromagnetic", "kind_of_order_is_decided_in_this_method": true, "net_moment_μB_per_formula_unit": 3.54, "magnetisation_T": 0.5, "site_moments_μB": {"V1": 0.81, "V2": 1.28, "Ru": -0.25, "Rh": 0.37}, "spin_polarisation_at_fermi_level_percent": 77, "list_of_orders": [{"order": "parallel spins", "energy_meV_per_magnetic_atom": 0}, {"order": "spins opposed in none of the V1–V2 pairs at 2.96 Å, 1/4 of the V1–V1 pairs at 3.01 Å and none of the V2–V2 pairs at 3.07 Å (0.5 μB on only half of the Rh)", "energy_meV_per_magnetic_atom": 67}, {"order": "spins opposed in none of the V1–V2 pairs at 2.96 Å, none of the V1–V1 pairs at 3.01 Å and all of the V2–V2 pairs at 3.07 Å (no moment on Rh)", "energy_meV_per_magnetic_atom": 76}]}, "structure": {"cell": {"a": 3.011, "c": 9.007}, "sites": [["V", "1a", 0, 0, 0], ["V", "2g", 0, 0, 0.3293], ["Ru", "2h", 0.5, 0.5, 0.1641], ["Rh", "1d", 0.5, 0.5, 0.5]], "relaxed_in": "r²SCAN", "starting_structure": "a calculated one from the Alexandria database"}, "ground_state": {"method": "r²SCAN", "program": "dft", "energy_above_hull_meV_per_atom": 64}, "notes_on_the_results": {"notes": ["By their coarse meshes of k-points, the list's energies can be several meV off.", "The opposed moments on Ru are too small to count in the order's name, and over 0.5 μB they would make it ferrimagnetic.", "This is the lowest state found from 20 collinear starts. The list's distances and energies, per V, are from rougher runs with fewer k-points, on the structure relaxed from parallel spins. With the two compared states relaxed and with the full k-points, the best other state of this shape (spins opposed in none of the V1–V2 pairs at 2.96 Å, all of V1–V1 at 3.01 Å and none of V2–V2 at 3.07 Å) lies 67 meV per V higher. One opposed order ends in a cell of another shape, which differs from this one by a strain of up to 9%, and lies 41 meV per V above this state. That isn't a coupling of the spins. The list leaves out further states, from +84 up."]}}